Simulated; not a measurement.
{"formula": "MnMoTeO6", "space_group": "P2_12_12", "property": "lattice thermal conductivity", "of": {"temperature_K": 600}, "method": {"name": "the phonons' Boltzmann equation by relaxation times, with three-phonon and isotope scattering but none by spins, and wave-like tunnelling between branches, on forces from r²SCAN+U+rVV10", "program": "The DFT code and phono3py 4.13, with our own scripts for the force constants", "known_error": "In our tests near 300 K, some in PBEsol, crystals that were too anharmonic for this method or had imaginary modes came out at 0.3 to 4 times the measured value."}, "notes": ["The crystal is taken as perfectly ordered, and any mixing of its elements on one kind of site, as in a solid solution, would usually lower the conductivity, and greatly if their masses differ widely.", "The forces are those of the antiferromagnetic state that was calculated, at 0 K. Heat that the spins carry is left out, and so is their scattering of phonons. That scattering would lower the lattice's part, above all where the spins are disordered. In our test at 300 K, MnF₂, MnO and MnTe, and NiO and Fe₂O₃ with a U, came out at 0.7 to 1.4 times their measured conductivities, but Cr₂O₃ at 3.4 times.", "Wavevectors q are in the reciprocal axes of the conventional cell.", "The values leave out spin–orbit coupling.", "The remaining notes are on the crystal's structure and ground state.", "In our tests on oxides, the gap in r²SCAN with a U missed measured ones by 0.5 eV on average, and was about as often too wide as too narrow.", "r²SCAN+U+rVV10 can choose the wrong magnetic order, or give one to a crystal that really has none."], "caution": "Some of these results are doubtful; see the notes after them.", "structure": {"cell": {"a": 5.111, "b": 5.279, "c": 8.885}, "sites": [["Mn", "2a", 0, 0, 0.0222], ["Mo", "2b", 0, 0.5, 0.6864], ["Te", "2b", 0, 0.5, 0.2537], ["O", "4c", 0.1614, 0.2943, 0.5699], ["O", "4c", 0.2136, 0.6767, 0.1144], ["O", "4c", 0.2503, 0.1869, 0.2091]], "relaxed_in": "r²SCAN+U+rVV10 (U = 1.7 eV on Mn and 2.7 eV on Mo)", "starting_structure": "a calculated one from the Materials Project"}, "values": {}, "ground_state": {"method": "r²SCAN+U+rVV10", "program": "dft", "energy_above_hull_meV_per_atom": 22, "magnetic_order": "antiferromagnetic"}, "notes_on_the_results": {"notes": ["The conductivity isn't settled, since the fitted force constants give imaginary phonons, among them one of 9i cm⁻¹ at q = (0, 0, 1/6) (in the Brillouin zone of P2_12_12), with 35% of its kinetic energy on Te, 27% on O, 24% on Mo and 15% on Mn, which may be the fit's error or a real instability.", "With the imaginary modes simply left out, phono3py gives 1.7 W/(m K) at 600 K, as a mean over directions, with principal values from 0.81 to 2.3. That is by relaxation times and tunnelling, and without four-phonon scattering. It may be far off, and counts as no value. In our test in DFT, five real crystals with modes of up to 110i cm⁻¹ came out at 0.3 to 1.9 times their measured conductivities.", "A separate calculation of its harmonic spectrum, by frozen waves, found no imaginary mode at its own wavevectors."]}, "run_times": {"this_property": ["Drawing of randomly displaced supercells: 2 s on 4 vCPUs (AMD EPYC).", "r²SCAN+U+rVV10 single point, 82 runs (spin-polarised): from 16 s (54 atoms, 6 k-points) to 60 s (90 atoms, 2×2×2 k-mesh) on 16 vCPUs, summing to 40 min.", "PBEsol+U single point (18 atoms, 36 k-points, spin-polarised): 36 s on 4 vCPUs (AMD EPYC).", "PBEsol+U relaxation, 2 runs (18 atoms, spin-polarised): 24 s (36 k-points, 9 steps) and 26 s (150 k-points, 2 steps) on 16 vCPUs (AMD EPYC).", "PBEsol+U single point with band energies, 4 runs (18 atoms, 150 k-points, spin-polarised): from 21 s (bands at 10 k-points) to 34 s (bands at 103 k-points) on 16 vCPUs (AMD EPYC), summing to 99 s.", "PBEsol+U DFPT permittivity and Born charges with their ground state (18 atoms, 72 k-points, 192-point k-mesh for the field's response in a reduced basis, spin-polarised): 3.8 min on 16 vCPUs (AMD EPYC).", "phono3py, harmonic phonons, after a fit of force constants to given forces (18 atoms, 405 q-points): 98 s on 16 vCPUs (AMD EPYC).", "phono3py, phonon Boltzmann transport by relaxation times with three-phonon scattering, after a fit of force constants to given forces (18 atoms, 405 q-points): 2.4 min on 16 vCPUs (AMD EPYC).", "Together these used 14 vCPU-hours."]}}